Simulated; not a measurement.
{"formula": "PbCO3", "space_group": "Pnma", "property": "relaxed structure and ground state", "method": {"name": "r²SCANh", "program": "dft", "in_general": "The crystal is relaxed with density functional theory in a plane-wave PAW code, using r²SCANh, a hybrid of r²SCAN with a tenth of exact exchange, with spin. DFT starts from a learned potential's guess (PET-MAD or PET-OMat) where that lies near the starting structure, and from the starting structure too where the guess goes far. A few collinear magnetic orders are tried wherever a moment survives, and the relaxation keeps the starting symmetry unless such an order lowers it. All this is at 0 K, for perfectly ordered crystals, without zero-point energy, spin–orbit coupling, a Hubbard U or long-range dispersion forces. Here r²SCAN relaxes each crystal first and searches its magnetic orders. r²SCANh then relaxes it again on a coarser k-mesh, and its energy is corrected to the usual mesh by the change that r²SCAN shows between the two. That leaves an error of about 2 meV per atom in an insulator, and up to 20 in a metal. Where both functionals give a crystal no moments and a gap of over 0.15 eV, and r²SCAN shows that the coarser mesh displaces its structure, that is corrected in the same way.", "caveats": ["Spin–orbit coupling, which is left out, may narrow this gap. In our tests on 186 insulators with lead, pooled over methods from PBE and r²SCAN to hybrids and G₀W₀, it took 0.3 eV off the gap in the median, and up to 1.4."]}, "structure": {"cell": {"a": 6.094, "b": 5.178, "c": 8.512}, "sites": [["Pb", "4c", 0.2459, 0.25, 0.0832], ["C", "4c", 0.0881, 0.25, 0.7401], ["O", "4c", 0.096, 0.25, 0.5894], ["O", "8d", 0.0901, 0.0354, 0.8158]], "relaxed_in": "r²SCANh", "starting_structure": "a measured one from the Crystallography Open Database", "before_relaxation": {"space_group": "Pnma", "cell": {"a": 6.141, "b": 5.179, "c": 8.492}, "sites": [["Pb", "4c", 0.2456, 0.25, 0.083], ["C", "4c", 0.0872, 0.25, 0.7378], ["O", "4c", 0.0965, 0.25, 0.587], ["O", "8d", 0.0889, 0.0356, 0.814]]}}, "values": {"volume_Å3_per_atom": 13.43, "density_g_per_cm3": 6.61, "formation_energy_eV_per_atom": -1.488, "band_gap_eV": 4.56, "least_direct_gap_eV": 4.65, "magnetic_order": "none"}, "measured": ["Measured at an unlisted temperature: a = 6.141 Å, b = 5.179 Å and c = 8.492 Å (Chevrier et al., Zeitschrift für Kristallographie, 1992; COD 9008411). The relaxed volume is 0.6% smaller. In the measured cell, the relaxed fractional coordinates put every atom within 0.03 Å of its measured place."], "notes_on_the_results": {"notes": ["Relaxed PbCO₃: space group Pnma, 20 atoms in the primitive cell, 13.43 Å³ per atom, 6.61 g/cm³", "Neighbours: Pb has 9 O at 2.59 to 2.76 Å. C has 3 O at 1.28 Å. O1 has 1 C at 1.28 Å and 3 Pb (1 at 2.59 and 2 at 2.76 Å). O2 has 1 C at 1.28 Å and 3 Pb (1 at 2.66, 1 at 2.67 and 1 at 2.71 Å). The shortest Pb–C distance is 3.08 Å.", "Formation energy: −1.488 eV per atom, from fcc Pb (space group Fm-3m), graphite (space group P6_3/mmc) and O₂ molecules.", "Magnetism: no moments.", "r²SCAN had relaxed the crystal to 13.49 Å³ per atom.", "Band gap (r²SCANh): 4.56 eV, indirect, from a point near k = (0, 0.25, 0) to Γ. The least direct gap is 4.65 eV, at Γ. Spin–orbit coupling, which is left out, may narrow this gap. In our tests on 186 insulators with lead, pooled over methods from PBE and r²SCAN to hybrids and G₀W₀, it took 0.3 eV off the gap in the median, and up to 1.4. On this structure r²SCAN's gap is 3.84 eV, and its least direct gap is 3.92 eV. Here k is in the reciprocal axes of the conventional cell."]}, "run_times": {"this_calculation": ["r²SCAN single point, 3 runs (20 atoms): from 9 s (18 k-points) to 22 s (144 k-points) on 4 vCPUs (Intel Xeon), summing to 44 s.", "r²SCAN relaxation (20 atoms, 36 k-points, 9 steps): 25 s on 4 vCPUs (Intel Xeon).", "r²SCAN relaxation (20 atoms, 144 k-points, 2 steps): 11 s on 16 vCPUs (Intel Xeon).", "r²SCANh relaxation (20 atoms, 18 k-points, 6 steps): 26 s on 16 vCPUs (AMD EPYC).", "r²SCAN single point with band energies (20 atoms, 36 k-points, bands at 71 k-points): 8 s on 16 vCPUs (Intel Xeon).", "r²SCAN single point with band energies (20 atoms, 36 k-points, bands at 21 k-points): 10 s on 4 vCPUs (Intel Xeon).", "r²SCANh single point with band energies (20 atoms, 24 k-points, bands at 3 k-points): 17 s on 16 vCPUs (AMD EPYC).", "Together these used 22 vCPU-minutes."]}}